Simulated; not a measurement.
{"film": "amorphous Ga–Zn oxide (Ga:Zn = 2:1)", "defect": "an oxygen vacancy", "method": "Plane-wave PAW DFT in VASP 6.6.1, with the potentials In_d, Ga_d_GW, Zn, O and H, at 450 eV, in a periodic amorphous cell of about 72 metal atoms, made self-consistent at the one k-point (¼, ¼, ¼). Each run begins with a rough one in PBEsol, which in a charged cell gives a BRMIX warning, as it starts from neutral atoms. Every run is a single point at a structure that r²SCAN relaxed in our DFT code, in a cell that a learned potential had quenched. A defect's structure is a minimum from a search about one site. It needn't be the lowest there, nor its charge the stable one. The cell has one defect for about 100 O, and a uniform background cancels any charge. Its O are matched to the perfect film's by the least movement, which also names any vacant site, and a distance from the defect is from the nearest of that site and its H. r²SCAN and LAK are meta-GGAs, and HSE06 is a screened hybrid. A quadrupole coupling, as NMR sees it, is C_Q = eQV_zz/h, where V_zz is the largest principal value in size of the electric field gradient at the nucleus, with the atoms at rest and no spin. η is that tensor's asymmetry, from 0 to 1, and near 1 the sign of C_Q means little. Q is 2.85783 for ²H, −25.58 for ¹⁷O, 772 for ¹¹⁵In, 107 for ⁷¹Ga and 122 for ⁶⁷Zn, in mb (Pyykkö, Mol. Phys. 116, 1328, 2018), the last good to 8%. The cores are frozen, so their polarisation is left out. The atoms described are any H, any hydroxyl's O, the nearest metal to any H on metal and, where electrons are trapped, the nearby metal or pair of metals whose spheres gain most s electrons in r²SCAN. Beside an H, those must also match the metals that hold the electrons in our DFT code. If that leaves no O or no metal, the most changed one is added, which is that within 4 Å whose 1s level the defect moves most, up or down. In, Ga and Zn count as bonded to O within 2.65, 2.35 and 2.5 Å, and to H within 2.45, 2.2 and 2.25, and H to O within 1.3.", "film's_making": "The film is modelled by 8 cubic, periodic and stoichiometric cells of 168 atoms, with no surface and no hydrogen of their own. A learned potential cooled each from a melt, at 10 K/ps from 1,900 to 700 K, at no pressure. r²SCAN relaxed the cells to zero pressure, though a cube keeps a shear stress of about 1 GPa, and aged them: it put a vacancy (neutral, and +2) or a proton at each O, or a hydride beside each metal atom, relaxed, undid that and relaxed again, and kept any form that was over 0.04 eV lower with no O–O or metal–metal bond. A wider search can still find lower ones. A sputtered or ALD film isn't made so, and its structure may differ.", "known_errors": "Against PySCF's r²SCAN with all electrons in 11 small molecules, the gradients at In, Ga and Zn were on average 10 to 12% too small with the usual potentials, and 2 to 4% with semicore ones, which free the next s and p shells. With either they were about 4% too small at O, and 3% too large at H. In four cells of amorphous InGaZnO₄, semicore potentials raised In's by 10%, Ga's by 9% and Zn's by 4%. No value here is corrected for that. In five defects' cells with the usual potentials, a cutoff of 600 eV or four k-points moved an element's in r²SCAN by under 1% on average. No larger cell was tried, and no second code has repeated a film.", "lab_check": "Against seven measured couplings of Zn, Ga and O in crystalline oxides and hydroxides, r²SCAN's median miss was 20%, which misses our bar of 15%, LAK's 20% and HSE06's 18%. r²SCAN's were 20 to 26% too small at three Ga, 43% at the one Zn, and up to 17% too large at three O. With semicore potentials, which we tried afterwards, its median miss was 18%. We found none at In or H, or in a film.", "series": "Quadrupole couplings: oxygen vacancies in amorphous Ga–Zn oxide (Ga:Zn = 2:1)", "cell": {"name": "cell 1, site 127", "atoms_with_no_defect": "Ga48 Zn24 O96", "side_Å": 12.83, "film's_density_g/cm³": 5.08}, "charge": "0", "metals_about_the_vacant_site_in_the_perfect_film": "Ga2Zn", "atoms_within_4_Å_of_the_defect_or_described_below,_by_their_numbers_in_this_cell,_xyz_in_Å": "the vacant site: 0.00 0.00 0.00; Ga 28: -1.08 0.30 1.06; Ga 7: 1.07 1.18 0.07; O 125: 2.08 0.15 -1.07; Zn 66: 1.29 -1.51 -1.31; O 81: 0.37 2.63 -1.02; O 163: -2.76 -0.54 0.65; O 73: -1.78 2.10 1.00; O 80: 1.30 -1.50 2.16; O 150: -1.56 -1.90 -1.69; O 161: -0.88 0.31 2.92; Zn 63: -1.16 1.93 -2.20; Ga 8: -2.89 -0.67 -1.20; O 157: -2.70 1.11 -1.49; O 130: 2.21 2.22 1.19; O 137: 1.77 -2.95 -0.26; O 88: -1.37 -3.15 1.15; Ga 38: 0.13 -2.96 2.18; Zn 56: -0.69 3.67 0.39; O 110: 0.91 -1.90 -3.13; Ga 14: 2.69 -2.34 1.22; O 108: 0.24 1.76 -3.47; Ga 33: -0.80 2.17 3.16; Ga 29: -2.12 -3.31 -0.48", "nuclei": [{"nucleus": "¹⁷O of atom 125", "is": "the most changed O within 4 Å", "neighbours_(and_how_many_O_each_metal_has)": "Ga at 1.84 Å (3 O), Zn at 1.86 Å (3 O), Zn at 1.93 Å (4 O)", "from_the_defect_Å": 2.34, "in_the_perfect_film": "Ga at 1.82 Å (4 O), Zn at 1.88 Å (4 O), Zn at 1.97 Å (4 O)", "moved_from_there_Å": 0.3, "in_the_perfect_film_in_r²SCAN": {"C_Q_MHz": -3.61, "η": 0.9}, "C_Q_MHz": {"r²SCAN": 4.37, "LAK": 4.11, "HSE06": 4.5}, "η": {"r²SCAN": 0.51, "LAK": 0.53, "HSE06": 0.53}}, {"nucleus": "⁷¹Ga of atom 28", "is": "a metal with a share of the trapped electrons", "neighbours": "O at 1.87, 1.92 and 1.93 Å; nearest metal Ga at 2.52 Å", "from_the_defect_Å": 1.55, "in_the_perfect_film": "O at 1.81, 1.83, 1.85 and 1.89 Å; nearest metal Ga at 2.84 Å", "moved_from_there_Å": 0.32, "s_electrons_gained_in_r²SCAN": 0.09, "in_the_perfect_film_in_r²SCAN": {"C_Q_MHz": 17.2, "η": 0.33}, "C_Q_MHz": {"r²SCAN": -17.5, "LAK": -19.1, "HSE06": -18.6}, "η": {"r²SCAN": 0.79, "LAK": 0.72, "HSE06": 0.77}}, {"nucleus": "⁷¹Ga of atom 7", "is": "a metal with a share of the trapped electrons", "neighbours": "O at 1.84, 1.91 and 1.95 Å; nearest metal Ga at 2.52 Å", "from_the_defect_Å": 1.59, "in_the_perfect_film": "O at 1.82, 1.86, 1.88 and 1.89 Å; nearest metal Zn at 2.79 Å", "moved_from_there_Å": 0.4, "s_electrons_gained_in_r²SCAN": 0.07, "in_the_perfect_film_in_r²SCAN": {"C_Q_MHz": 15.5, "η": 0.98}, "C_Q_MHz": {"r²SCAN": 15.6, "LAK": 16.4, "HSE06": 16.4}, "η": {"r²SCAN": 0.75, "LAK": 0.81, "HSE06": 0.76}}], "other_atoms_within_4_Å": {"columns": "the atom (and its neighbours), its distance from the defect in Å, C_Q in MHz in the perfect film in r²SCAN, the same here in r²SCAN, LAK and HSE06, and η here in r²SCAN", "rows": ["Zn 66 (3 O, was 4 O) 2.38 18.8 56.1 56.8 56.5 0.21", "O 81 (Ga2Zn2) 2.85 3.33 -2.87 -2.73 -2.97 0.81", "O 163 (Ga2Zn) 2.89 4.44 4.87 4.68 4.96 0.53", "O 73 (Ga2Zn) 2.93 3.79 3.02 2.90 3.16 0.65", "O 80 (Ga2Zn) 2.94 5.17 4.61 4.41 4.71 0.45", "O 150 (Ga3) 2.99 5.17 4.51 4.24 4.70 0.46", "O 161 (Ga2Zn) 3.07 6.16 6.01 5.62 6.21 0.42", "Zn 63 (4 O) 3.15 -28.4 -26.5 -26.6 -27.8 0.86", "Ga 8 (4 O) 3.20 16.3 19.0 18.9 19.5 0.25", "O 157 (Ga2Zn) 3.27 4.92 4.92 4.65 5.01 0.04", "O 130 (Ga2Zn) 3.35 5.44 5.42 5.05 5.60 0.90", "O 137 (GaZn2) 3.45 4.82 4.36 4.14 4.49 0.25", "O 88 (Ga2Zn) 3.62 -5.34 5.82 5.52 5.94 0.83", "Ga 38 (4 O) 3.68 -15.6 -15.1 -15.1 -15.7 0.12", "Zn 56 (4 O) 3.75 -25.1 -23.8 -24.1 -24.7 0.85", "O 110 (Ga2Zn) 3.77 5.21 5.42 5.06 5.62 0.69", "Ga 14 (5 O, was 4 O) 3.77 17.2 17.7 17.8 18.2 0.69", "O 108 (Ga2Zn) 3.90 5.86 5.71 5.34 5.87 0.61", "Ga 33 (4 O) 3.92 -13.1 -14.2 -14.3 -14.9 0.38", "Ga 29 (4 O) 3.96 16.2 17.2 17.5 18.0 0.06"]}, "run_times": ["r²SCAN ground state, with core levels and field gradients, in VASP, 2 runs (167 to 168 atoms): 550 to 557 s each on 16 vCPUs (AMD EPYC, Intel Xeon).", "LAK ground state, with core levels and field gradients, in VASP (167 atoms): 660 s on 16 vCPUs (AMD EPYC).", "HSE06 ground state, with core levels and field gradients, in VASP (167 atoms): 3,148 s on 16 vCPUs (AMD EPYC)."]}